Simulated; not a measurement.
{"title": "The residual resistivity of WSi2 (C11b) with C between the sites, 5.8 for each 100 of all its sites", "composition, at.%": {"W": 31.5, "Si": 63.0, "C": 5.5}, "the perfect crystal": "WSi2 (C11b), I4/mmm (139)", "series": ["The residual resistivity of WSi2 (C11b) with C between the sites", "The residual resistivity of WSi2 (C11b) with defects, about 6 for each 100 of all the crystal's sites", "The residual resistivity of conductors with C between the sites, about 6 for each 100 of all the crystal's sites"], "method": "The Kubo–Greenwood formula, summed by our own script on the levels and velocities of plane-wave PAW DFT in VASP 6.6.1, in r²SCAN, PBEsol and LDA, all on structures that PBEsol relaxed at 520 eV on 2×2×2 k-points. Each method has one self-consistent run on each cell, on 8 other inequivalent k-points, at 400 eV, with a Gaussian smearing of 0.1 eV and the PBE PAW datasets C, Si and W. The runs have no spin, and no moments were tried. A periodic cell conducts perfectly by itself, so each one's conductivity, as a mean over directions, was summed with an added scattering rate η of 0.1 to 0.5 eV (a Lorentzian's half width), and fitted to 1/(ρ + aη) + cη. The result is the cells' mean ρ, and the extrapolation is our own. The atoms are at rest, so it leaves out phonons, as well as grain boundaries, surfaces, spin–orbit coupling and localisation beyond the cell.", "structures found by": "Three supercells of different shapes each had 63 W and 126 Si sites. In each, 11 C atoms were put at random, but at least 2.45 Å apart, on images of one place. That place is the lowest that the learned potential PET-MAD found for a lone one, by relaxing it from 8 holes and points between neighbours. Each cell was shaken and relaxed on PET-MAD, and PBEsol then relaxed its atoms and its cell. The disorder is frozen in, and wasn't annealed. We didn't calculate whether the crystal would hold so much, or would hold it in this form, so a real film may instead have other defects, clusters or a second phase.", "our tests": "We compared about 680 of our results with about 3 defects for each 100 sites, in PBEsol, with the dilute limit by another method and program, which they needn't match exactly. In hosts with ample carriers, about 530 defects with no spin gave a median of 0.99 times that limit, with four fifths between 0.78 and 1.22 times, and all between 0.3 and 2.5. Another 70 weak scatterers, whose limit is under 5 µΩ·cm, gave 0.8 to 2.3 times, and 34 that were run with spin 0.2 to 1.9. In semimetals and other hosts with few carriers, 46 gave 0.1 to 3.3 times. That leaves out the cases that we call unresolved and ten whose guests lay in another place, and no larger amount was compared. The functionals share these errors, so their spread is no bound on them.", "lab check": "This method narrowly passed its lab check on crystals. r²SCAN (or PBEsol, for three with moments) was off by a factor of 1.32 on average, where our limit for passing is 1.35, against the measured residual resistivities of 21 crystals with 2 to 26% of vacancies or solutes. It gave 0.6 to 1.3 times the measured value, but 3.5 times for one nitride whose perfect crystal is unstable. It put in the right order all ten pairs that differ only in amount, and whose measured values differ by over 20%. None had interstitials or exchanged atoms, and none was of NiAl, TiN, Ru, Mo, Rh or Ir.", "doubts": ["Some of these results are doubtful; see the notes after them."], "results": {"r²SCAN": {"the residual resistivity, in µΩ·cm": 323, "the same from each cell alone, µΩ·cm": [355, 272, 342], "the same from η of 0.2 to 0.6 eV, µΩ·cm": 374, "the same for the perfect crystal, which should give zero, µΩ·cm": 1.3, "states at the Fermi level, per eV and atom": 0.13, "the perfect crystal's states there": 0.069}, "PBEsol": {"the residual resistivity, in µΩ·cm": 265, "the same from each cell alone, µΩ·cm": [291, 230, 273], "the same from η of 0.2 to 0.6 eV, µΩ·cm": 307, "the same for the perfect crystal, which should give zero, µΩ·cm": 1.2, "states at the Fermi level, per eV and atom": 0.15, "the perfect crystal's states there": 0.073}, "LDA": {"the residual resistivity, in µΩ·cm": 263, "the same from each cell alone, µΩ·cm": [291, 228, 270], "the same from η of 0.2 to 0.6 eV, µΩ·cm": 305, "the same for the perfect crystal, which should give zero, µΩ·cm": 1.2, "states at the Fermi level, per eV and atom": 0.16, "the perfect crystal's states there": 0.074}}, "the methods' range, as % of their mean": 21, "the resistivity over the number of defects for each 100 of all the sites, µΩ·cm": {"r²SCAN": 55, "PBEsol": 46, "LDA": 45}, "each element's rough share of the states at the Fermi level within the atoms' spheres, in r²SCAN, %": {"W": 78, "Si": 18, "C": 4}, "the relaxed cells, in PBEsol": {"density, g/cm³": 9.64, "the perfect crystal's density, g/cm³": 9.95, "swelling over the perfect crystal with as many sites, % by volume (unsure by 0.5 points or more)": 4.1, "a guest's mean number of host atoms within 1.25 times its distance from the second nearest": {"Si": 3.0, "W": 2.0}, "the largest principal strain of any cell against the perfect crystal, at equal volumes, % (unsure by up to 2 points)": 2.4, "rms move of the atoms from their sites, Å": 0.15, "shortest and typical distance from an atom of the first element to the nearest of the second, Å": {"C–C": [2.67, 3.38], "C–W": [2.0, 2.05], "C–Si": [1.82, 1.85], "W–W": [2.98, 3.16], "W–Si": [2.45, 2.55], "Si–Si": [2.44, 2.57]}}, "the first cell": {"vectors, Å": [[-11.25, 4.831, 3.938], [6.468, 9.618, 8.044], [1.529, 8.086, -12.082]], "atoms, Å": [["C", -2.93, 11.43, -5.28], ["C", -1.89, 6.4, 0.96], ["C", -1.61, 9.75, -6.87], ["C", -1.65, 13.4, -2.8], ["C", -3.25, 14.89, 1.18], ["C", 0.08, 8.14, -5.19], ["C", -4.6, 12.94, -7.01], ["C", -2.99, 8.08, 2.89], ["C", -4.96, 9.3, -2.9], ["C", -3.22, 20.57, -1.33], ["C", -2.75, 7.94, -5.28], ["Si", 1.54, 8.05, -9.42], ["Si", 1.37, 8.13, -6.73], ["Si", -3.17, 3.24, 2.49], ["Si", -1.92, 11.59, -6.93], ["Si", -1.66, 4.9, -1.37], ["Si", -1.45, 4.65, 1.37], ["Si", -0.08, 6.31, -5.42], ["Si", 0.02, 6.39, -2.57], ["Si", 1.61, 11.25, -9.4], ["Si", 1.49, 11.23, -6.71], ["Si", 1.61, 4.81, -1.31], ["Si", 1.63, 4.78, 1.36], ["Si", -6.52, 12.88, -5.29], ["Si", -6.52, 12.88, -2.7], ["Si", -6.43, 6.52, 2.5], ["Si", -6.52, 6.65, 5.35], ["Si", -4.95, 8.24, -1.33], ["Si", -4.93, 8.11, 1.18], ["Si", -3.24, 9.66, -5.73], ["Si", -3.11, 9.67, -2.53], ["Si", -3.48, 13.16, -5.48], ["Si", -3.43, 12.87, -2.55], ["Si", -3.26, 6.38, 2.25], ["Si", -3.2, 6.38, 5.17], ["Si", -1.62, 8.0, -1.19], ["Si", -1.59, 8.14, 1.53], ["Si", -0.34, 9.91, -5.36], ["Si", 0.02, 9.72, -2.51], ["Si", -0.03, 12.89, -5.39], ["Si", 0.14, 12.85, -2.55], ["Si", 0.09, 6.41, 2.79], ["Si", 1.58, 14.45, -6.69], ["Si", 1.61, 8.03, -1.22], ["Si", 1.61, 8.02, 1.4], ["Si", 3.1, 9.65, -5.3], ["Si", 3.18, 9.69, -2.6], ["Si", 3.15, 12.85, -5.34], ["Si", 3.18, 12.86, -2.7], ["Si", 3.21, 6.4, 2.73], ["Si", 4.75, 14.47, -6.73], ["Si", -8.17, 11.37, -1.34], ["Si", -8.1, 11.27, 1.34], ["Si", -6.54, 16.1, -5.37], ["Si", -6.52, 16.11, -2.73], ["Si", -6.46, 9.66, 2.66], ["Si", -6.45, 9.66, 5.31], ["Si", -4.9, 11.34, -1.2], ["Si", -4.94, 11.31, 1.35], ["Si", -4.83, 8.1, 6.61], ["Si", -3.24, 16.12, -2.85], ["Si", -3.33, 9.86, 2.6], ["Si", -3.18, 9.64, 5.33], ["Si", -1.63, 11.25, -1.12], ["Si", -1.6, 11.26, 1.4], ["Si", -1.48, 8.06, 6.67], ["Si", -0.06, 16.1, -2.81], ["Si", 0.06, 9.63, 2.75], ["Si", 0.08, 9.66, 5.37], ["Si", 1.61, 11.22, -1.23], ["Si", 1.61, 11.24, 1.36], ["Si", 3.18, 16.08, -5.38], ["Si", 3.18, 16.07, -2.78], ["Si", 3.22, 9.64, 2.7], ["Si", 3.25, 9.67, 5.3], ["Si", 4.78, 11.26, -1.28], ["Si", 4.82, 11.25, 1.34], ["Si", 4.7, 8.03, 6.59], ["Si", 6.39, 16.04, -2.71], ["Si", -6.49, 12.85, 2.72], ["Si", -6.46, 12.86, 5.32], ["Si", -4.93, 14.55, -1.37], ["Si", -5.04, 14.45, 1.42], ["Si", -4.89, 17.73, -1.45], ["Si", -4.88, 17.65, 1.25], ["Si", -4.81, 11.26, 6.63], ["Si", -4.79, 11.32, 9.18], ["Si", -3.23, 12.82, 2.78], ["Si", -3.2, 12.85, 5.31], ["Si", -1.63, 14.44, -1.26], ["Si", -1.47, 14.39, 1.43], ["Si", -1.62, 17.73, -1.48], ["Si", -1.6, 17.64, 1.23], ["Si", -1.57, 11.23, 6.64], ["Si", -1.56, 11.23, 9.23], ["Si", 0.03, 12.81, 2.71], ["Si", 0.02, 12.83, 5.29], ["Si", 1.57, 14.47, -1.38], ["Si", 1.56, 14.45, 1.23], ["Si", 1.56, 17.68, -1.5], ["Si", 1.53, 17.68, 1.06], ["Si", 1.67, 11.24, 6.65], ["Si", 1.66, 11.24, 9.22], ["Si", 3.23, 12.85, 2.66], ["Si", 3.25, 12.86, 5.29], ["Si", 4.8, 14.43, -1.38], ["Si", 4.83, 14.42, 1.24], ["Si", 4.8, 17.66, -1.49], ["Si", -1.79, 7.91, -6.94], ["Si", 4.88, 11.23, 6.66], ["Si", -1.55, 1.57, 1.22], ["Si", 6.44, 12.86, 2.67], ["Si", -0.02, 3.24, -2.72], ["Si", -4.81, 14.46, 6.62], ["Si", -4.79, 14.51, 9.16], ["Si", -3.23, 15.97, 2.76], ["Si", -3.2, 16.05, 5.29], ["Si", -2.97, 12.89, 10.5], ["Si", -8.04, 11.26, -6.79], ["Si", -1.57, 14.48, 6.59], ["Si", -8.03, 4.89, 1.15], ["Si", 0.0, 16.06, 2.58], ["Si", 0.06, 16.11, 5.2], ["Si", -6.41, 3.22, 2.47], ["Si", -4.96, 11.13, -6.83], ["Si", -4.89, 4.82, -1.52], ["Si", -4.87, 4.84, 1.05], ["Si", 3.21, 15.79, 2.5], ["Si", -3.24, 6.44, -2.79], ["Si", -3.21, 19.26, 2.64], ["Si", -9.7, 9.68, -2.8], ["Si", -9.62, 6.42, 2.57], ["Si", -9.61, 6.39, 5.24], ["Si", -8.11, 8.07, -1.42], ["Si", -8.08, 8.07, 1.23], ["Si", -6.52, 9.65, -5.44], ["Si", -6.73, 9.74, -2.61], ["W", -3.18, 22.45, -0.11], ["W", -3.18, 3.22, -0.11], ["W", -1.62, 4.83, -4.08], ["W", -0.09, 6.44, -8.09], ["W", 0.04, 3.18, -0.05], ["W", 1.55, 4.85, -4.03], ["W", -7.99, 4.84, 3.84], ["W", -6.52, 6.5, -0.17], ["W", -4.76, 7.99, -4.43], ["W", -3.35, 9.71, -8.32], ["W", -4.72, 4.9, 3.56], ["W", -3.54, 6.5, -0.32], ["W", -1.47, 8.07, -3.67], ["W", -0.03, 9.7, -8.32], ["W", 0.01, 12.82, -8.04], ["W", 0.12, 6.37, 0.02], ["W", 1.65, 8.09, -3.79], ["W", 3.13, 9.66, -8.0], ["W", 3.16, 12.85, -8.02], ["W", 3.2, 6.4, 0.08], ["W", -8.08, 11.26, -4.09], ["W", -8.03, 8.03, 3.94], ["W", -6.57, 9.76, 0.0], ["W", -4.81, 11.16, -4.04], ["W", -4.87, 8.07, 4.01], ["W", -3.3, 9.77, 0.06], ["W", -1.58, 11.38, -3.69], ["W", -1.39, 8.03, 4.17], ["W", -0.01, 9.61, 0.13], ["W", 1.55, 11.27, -3.99], ["W", 1.68, 8.03, 4.06], ["W", 3.2, 9.65, 0.06], ["W", 4.77, 11.26, -3.97], ["W", 4.81, 8.05, 3.98], ["W", -6.49, 12.92, -0.01], ["W", -4.94, 14.49, -4.01], ["W", -4.91, 17.72, -4.1], ["W", -4.86, 11.24, 4.01], ["W", -3.3, 12.93, 0.09], ["W", -1.66, 14.66, -4.36], ["W", -3.18, 9.69, 7.98], ["W", -1.59, 11.22, 4.01], ["W", 0.02, 12.82, 0.07], ["W", 1.57, 14.46, -4.03], ["W", 0.07, 9.63, 7.98], ["W", 1.64, 11.25, 4.01], ["W", 3.2, 12.86, -0.02], ["W", 4.79, 14.46, -4.06], ["W", 3.29, 9.6, 7.98], ["W", 4.83, 11.27, 3.98], ["W", -4.82, 17.65, 3.92], ["W", -4.88, 14.43, 4.03], ["W", -3.24, 16.22, -0.35], ["W", -3.15, 12.89, 7.89], ["W", -1.56, 14.42, 4.01], ["W", -0.06, 16.04, -0.12], ["W", 0.02, 12.84, 7.91], ["W", 1.62, 14.44, 3.92], ["W", 3.15, 16.02, -0.17], ["W", -3.24, 19.17, 0.13], ["W", -3.21, 16.11, 7.93], ["W", -1.6, 17.65, 3.92], ["W", -0.04, 19.32, -0.15]]}, "notes_on_the_results": {"doubts": ["In r²SCAN the cells have so few levels near the Fermi level that the extrapolation is doubtful.", "Above about 300 µΩ·cm, localisation and the functionals' too small gaps matter, so the true value may be far higher.", "The perfect crystal has few or slow carriers, which so few k-points sample poorly, so with few or weak defects the value may be off severalfold."]}, "run_times": ["relaxations with the learned potential PET-MAD, and not DFT, 5 runs (55 to 200 atoms): 39 to 152 s each on 4 vCPUs (AMD EPYC).", "PBEsol relaxation, in VASP, 4 runs (189 to 200 atoms): 356 to 2,325 s each on 32 vCPUs (AMD EPYC).", "r²SCAN single point with optical matrix elements, in VASP, 6 runs (189 to 200 atoms): 620 to 1,711 s each on 32 vCPUs (AMD EPYC, Intel Xeon).", "PBEsol single point with optical matrix elements, in VASP, 6 runs (189 to 200 atoms): 425 to 1,302 s each on 32 vCPUs (AMD EPYC, Intel Xeon).", "LDA single point with optical matrix elements, in VASP, 6 runs (189 to 200 atoms): 498 to 1,275 s each on 32 vCPUs (AMD EPYC, Intel Xeon)."]}